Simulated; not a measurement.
{"series": "Knocking S, kicked with any ligands of its own, off a monolayer of MoS₂, along the normal, after a modification (8 in the cell, or 5.7 per nm²)", "what_changes": "the modifier, and with it the site", "about": "These values are gathered from the members' own records, and the series may have further members that aren't given here. A pair of members is compared in the methods that have both. The methods disagree on it if two put it in opposite orders, each by more than any stated margin, and it's otherwise too close to tell if one is within that margin. Signs are counted likewise. A percentage is null where the mean size is within the margin. Agreement between methods doesn't show that they're right.", "quantities": [{"quantity": "the least kick that takes it off, in eV", "methods_and_checks": ["Molecular dynamics in r²SCAN in VASP, on few k-points, with each threshold found to within 3%. Where surfaces are compared, each has one site, chosen for its few bonds to the host, and beside a foreign atom if any is. It needn't be the easiest site. A group's atoms all get the same velocity, and the threshold for a recoil of just one of them could be quite different. A sample was searched again in other functionals. Three thresholds in r²SCAN were checked against electron-beam damage. A threshold's largest part is the energy to free an atom, which was checked by 24 elements' cohesive energies, without zero-point or spin–orbit terms. In r²SCAN those are a mean of 0.36 eV (6%) off, and the differences between elements 0.51 eV (25%), of which 94% have the right sign. The three thresholds meet the marks that were set beforehand, and those differences miss theirs, of 20%. Neither check has a surface of this sort, so it's unchecked."], "members": [{"member": "S replaced by 2 O: SO₂ from atom 24, with 2 bonds to O", "note": "SO₃ leaves. Its own record lists doubts.", "r²SCAN": 1.65}, {"member": "added F: S₂F from atom 39, with 1 bond to Mo", "note": "The search was stopped unfinished, for want of computing time. A kick of 0.4 eV took the S off, as S₂F. The threshold may be much lower. Its own record lists doubts."}, {"member": "added O: SO₂ from atom 33, with 3 bonds to Mo and O", "note": "SMoO₆ leaves. Its own record lists doubts.", "r²SCAN": 3.25}]}, {"quantity": "the frozen removal energy, in eV", "methods_and_checks": ["In VASP, on few k-points. The energy to take the kicked atoms far away with every atom frozen, theirs and the slab's, as single points on the r²SCAN structure. The slab and the free atoms are each neutral, and each the lowest that a few starting spins led to. The other methods start from r²SCAN's electronic states, and only rVV10 has long-range dispersion. Nothing relaxes, so it's more than a desorption energy. It can't be measured."], "members": [{"member": "S replaced by 2 O: SO₂ from atom 24, with 2 bonds to O", "note": "Its own record lists doubts.", "r²SCAN": 4.01, "r²SCAN+rVV10": 4.27, "PBEsol": 4.01, "RPBE": 2.72, "HSE06": 4.49}, {"member": "added F: S₂F from atom 39, with 1 bond to Mo", "note": "Its own record lists doubts.", "r²SCAN": 0.47, "r²SCAN+rVV10": 0.67, "PBEsol": 0.76, "RPBE": 0.15, "HSE06": 0.02}, {"member": "added O: SO₂ from atom 33, with 3 bonds to Mo and O", "note": "Its own record lists doubts.", "r²SCAN": 5.23, "r²SCAN+rVV10": 5.41, "PBEsol": 5.39, "RPBE": 4.23, "HSE06": 5.46}], "agreement": {"margin": 0.1, "all methods": {"on_each_member's_sign": {"agree": 2, "disagree": 0, "too_close_to_tell": 1}, "on_each_pair's_order": {"agree": 3, "disagree": 0}}, "r²SCAN+rVV10 against r²SCAN": {"on_each_member's_sign": {"agree": 3, "disagree": 0}, "on_each_pair's_order": {"agree": 3, "disagree": 0}, "mean_difference": 0.213, "mean_absolute_difference_as_percent_of_the_mean_size": 6.6, "mean_absolute_difference_in_changes_between_members_as_percent_of_their_mean_size": 1.7}, "PBEsol against r²SCAN": {"on_each_member's_sign": {"agree": 3, "disagree": 0}, "on_each_pair's_order": {"agree": 3, "disagree": 0}, "mean_difference": 0.15, "mean_absolute_difference_as_percent_of_the_mean_size": 4.6, "mean_absolute_difference_in_changes_between_members_as_percent_of_their_mean_size": 6.1}, "RPBE against r²SCAN": {"on_each_member's_sign": {"agree": 3, "disagree": 0}, "on_each_pair's_order": {"agree": 3, "disagree": 0}, "mean_difference": -0.87, "mean_absolute_difference_as_percent_of_the_mean_size": 26.9, "mean_absolute_difference_in_changes_between_members_as_percent_of_their_mean_size": 20.4}, "HSE06 against r²SCAN": {"on_each_member's_sign": {"agree": 2, "disagree": 0, "too_close_to_tell": 1}, "on_each_pair's_order": {"agree": 3, "disagree": 0}, "mean_difference": 0.0867, "mean_absolute_difference_as_percent_of_the_mean_size": 11.9, "mean_absolute_difference_in_changes_between_members_as_percent_of_their_mean_size": 19.5}}}]}